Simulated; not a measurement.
{"step": "Mo((CH3)3CN)2Cl2* + Si(CH3)3* → Mo((CH3)3CN)2Cl* + SiCl(CH3)3*", "face": "Mo(110)", "about": "Part of a network of reactions for the thermal atomic layer deposition of Mo on itself. The slab was cut from the crystal at rev-vdW-DF2's lattice (a = 3.149 Å), and is 6.7 Å thick, with its lowest 50% of atoms held. In rev-vdW-DF2's tests of this slab with Cl, CO and an adatom, a finer k-mesh than the energies' moved an energy of adsorption by up to 0.03 eV (1.5%), a wider cell (where the site was the same) by 0.02 eV (0.8%), and more held layers by 0.02 eV (0.9%), where the percentages are of those energies' mean size. ", "method": "Plane-wave PAW DFT in our DFT code. rev-vdW-DF2 made the structures and vibrations, from starts that learned potentials proposed, and r²SCAN+rVV10, optB88-vdW and RPBE are single points on those structures. optB88-vdW is close kin to rev-vdW-DF2, so their agreement shows little, and RPBE has no dispersion, so it binds large fragments too weakly. A star marks what is adsorbed. Each fragment is alone in its cell on a clean face, where a film that grows is crowded and rough. Energies are electronic, with no zero-point energy unless they say so. The slab is Mo100, with its lowest 50 atoms held, in a cell of 1.75 nm² by 27.5 Å, with a dipole correction. Its k-mesh is 2×2 shifted for structures and 3×3 for energies, which are extrapolated from a Gaussian smearing of 0.2 eV. Each energy had a search for lower electronic states. rev-vdW-DF2's also tested for a magnet, and the other methods have spin only where it found one. Wavenumbers are with the slab held still, so by the reduced mass the stretch of a bond to one of its atoms is too low, by up to about half where that atom is much the lighter. Reactants and products are each at their lowest found, and apart, from runs that aren't among those timed here. For a metal complex that any cycle doses, a whole silane, H2, O2, O3 and N2O, that is only among the forms in which it lands from the gas. Atoms count as bonded within 1.22 times the sum of their covalent radii plus 0.1 Å, and hollows of different stacking aren't told apart.", "search": "The learned potential PET-MAD began 36 scans and 80 guesses with the bonds half made, and refined the lowest, which it also tried at 24 other places. Another learned potential climbed from 32 copies of the lowest tops. A second search began from a low pose of Mo((CH3)3CN)2Cl2* that DFT had relaxed. DFT tried 2 of the lowest paths, and a lower one may exist. Moves between sites and conformers are taken to be faster than the step. One calculator jumped between all these structures, which is the likely cause of any warning on its trajectory's energy.", "known_errors": ["Against 15 barriers of small molecules on Ru, Rh, Ir and NiAl, derived from measurements (three are those of functionals that match molecular beams, one of them RPBE), the mean absolute error was 0.41 eV (46% of the mean size) in rev-vdW-DF2, 0.50 (55%) in r²SCAN+rVV10, 0.35 (39%) in optB88-vdW and 0.16 (18%) in RPBE. On average rev-vdW-DF2 put the 7 from the gas 0.56 eV (77%) too low, the 5 splittings on the surface 0.29 eV (31%) too low and the 3 recombinations 0.28 eV (22%) too high. In rev-vdW-DF2, 29 differences between them of over 0.2 eV (0.87 on average) were 58% off, and 86% had the right sign. So rev-vdW-DF2 missed our pass mark (0.2 eV and 25%, with differences under 50% off and 85% right in sign). RPBE met it. Trends between faces are barely tested. No measured case had a halogen, a precursor or a large ligand, or was on Mo or a silicide.", "In all 26 whole reactions that were checked against tabulated enthalpies (of metal halides, carbonyls and RuO₄), all four methods put the way from the gaseous precursor to the film too far uphill, by a mean 1.6 to 1.9 eV a molecule (47% to 57% of the mean size). Their spread doesn't show this error, and how it's shared among the steps is unknown.", "A random 162 steps were searched again on PET-MAD alone, about three times as hard and from another seed. In rev-vdW-DF2 its top was over 0.1 eV lower (about 14% of a typical barrier) in 24, and that much higher in 11. Only 10 of the lower ones were converged saddles that lead to the products, and those were at most 0.5 eV lower.", "As a test of the program alone, VASP made r²SCAN+rVV10 single points on the same structures for 1099 steps of smaller fragments without spin. Its barriers differed from our DFT code's by a mean 0.004 eV (0.6% of their mean size), and by at most 0.03."], "outcome": "The top is a saddle that was converged on DFT's forces, with a negative curvature along its mode. DFT relaxations from its two sides gave the structures before and after it. Those could stop at 0.05 eV/Å, so either may be a shelf and no true minimum.", "top_above_the_reactants_eV": {"rev-vdW-DF2": 1.98, "r²SCAN+rVV10": 2.22, "optB88-vdW": 1.81, "RPBE": 1.77, "range": "0.45 eV, 23% of their mean size (0.41 eV without RPBE)"}, "reaction_energy_eV": {"rev-vdW-DF2": 1.47, "r²SCAN+rVV10": 1.63, "optB88-vdW": 1.36, "RPBE": 0.91, "range": "0.72 eV, 54% of their mean size (0.27 eV without RPBE)", "signs": "agree"}, "rates": {"about": "By transition-state theory, at kT/h over the highest in free energy of the top and the two sides, with no tunnelling, diffusion or count of equivalent paths. Where two fragments meet, a constant is per site, and is to be multiplied by both coverages. The adsorbate's atoms vibrate harmonically on a rigid slab, with imaginary modes and those under 50 cm⁻¹ raised to that, which understates the entropy of what is loosely bound.", "°C": [200, 300, 400], "forward": {"rev-vdW-DF2_zero_point_change_to_the_top_eV": 0.02, "rev-vdW-DF2_prefactor_over_the_top_at_300_°C_per_s": "1.0e+14", "log10_rate_constant_per_s": {"rev-vdW-DF2": [-7.3, -3.5, -0.9], "r²SCAN+rVV10": [-9.9, -5.7, -2.7], "optB88-vdW": [-5.5, -2.0, 0.4], "RPBE": [-5.1, -1.7, 0.7], "range": [4.8, 4.0, 3.4], "range_without_RPBE": [4.4, 3.7, 3.1]}}, "backward": {"rev-vdW-DF2_zero_point_change_to_the_top_eV": 0.0, "rev-vdW-DF2_prefactor_over_the_top_at_300_°C_per_s": "2.0e+12", "log10_rate_constant_per_s": {"rev-vdW-DF2": [6.8, 7.8, 8.5], "r²SCAN+rVV10": [5.9, 7.0, 7.8], "optB88-vdW": [7.4, 8.3, 8.9], "RPBE": [3.1, 4.7, 5.9], "range": [4.3, 3.6, 3.0], "range_without_RPBE": [1.5, 1.3, 1.1]}}}, "in_rev-vdW-DF2": {"apart": {"Mo((CH3)3CN)2Cl2*": "Mo to 3 Mo; N to 1 Mo (×2); Cl to 3 Mo (×2)", "Si(CH3)3*": "C to 1 Mo (×2); H to 1 Mo (×2); Si to 3 Mo", "Mo((CH3)3CN)2Cl*": "Mo to 4 Mo; N to 1 Mo; N to 2 Mo; Cl to 2 Mo", "SiCl(CH3)3*": "Cl to 1 Mo"}, "along_the_path": {"before": {"eV_against_the_top_on_the_structures_mesh": -1.79, "parting_Mo1–Cl31_Å": 2.68, "forming_Cl31–Si36_Å": 4.21, "bonded": "Mo to 3 Mo; N to 1 Mo (×2); Cl to 3 Mo; Cl to 2 Mo; Si to 3 Mo; C to 1 Mo; H to 1 Mo"}, "top": {"eV_against_the_top_on_the_structures_mesh": 0.0, "parting_Mo1–Cl31_Å": 3.32, "forming_Cl31–Si36_Å": 2.41, "bonded": "Mo to 3 Mo; N to 1 Mo (×2); Cl to 2 Mo (×2)"}, "after": {"eV_against_the_top_on_the_structures_mesh": -0.45, "parting_Mo1–Cl31_Å": 3.67, "forming_Cl31–Si36_Å": 2.16, "bonded": "Mo to 3 Mo; N to 1 Mo (×2); Cl to 3 Mo; Cl to 1 Mo"}}, "at_the_top": {"bonds_to_the_slab_Å": {"Mo1–Mo(s)": [2.58, 2.66, 2.67], "N15–Mo(s)": [2.01], "N29–Mo(s)": [2.0], "Cl30–Mo(s)": [2.64, 2.74], "Cl31–Mo(s)": [2.56, 2.63]}, "own_bonds_Å": {"C2–C6": 1.53, "C6–C7": 1.54, "C6–C11": 1.53, "Mo1–N15": 1.94, "C6–N15": 1.47, "C16–C20": 1.54, "C20–C21": 1.53, "C20–C25": 1.54, "Mo1–N29": 1.94, "C20–N29": 1.47, "Mo1–Cl30": 2.56, "Cl31–Si36": 2.41, "C32–Si36": 1.87, "Si36–C37": 1.88, "Si36–C41": 1.88}, "bader_charge_e": -1.56, "bader_charges_e": {"Mo1": 1.03, "C2": 0.01, "C6": 0.36, "C7": 0.01, "C11": 0.02, "N15": -1.15, "C16": 0.01, "C20": 0.36, "C21": -0.01, "C25": 0.02, "N29": -1.12, "Cl30": -0.64, "Cl31": -0.7, "C32": -0.75, "Si36": 2.48, "C37": -0.7, "C41": -0.74}, "work_function_eV": {"clean": 4.84, "with_it": 3.57}, "d_band_centre_of_the_bonded_atoms_when_clean_eV": -0.2, "largest_move_of_a_slab_atom_Å": 0.25, "wavenumbers_cm-1": "161i 27 39 46 47 51 63 68 72 73 85 92 98 113 117 122 157 158 162 174 183 196 197 202 205 215 221 224 237 238 244 254 266 273 281 288 292 296 302 352 360 380 385 488 493 501 510 592 607 631 651 671 679 722 744 772 775 803 825 840 881 883 895 895 909 922 967 977 983 990 1004 1006 1147 1154 1184 1188 1191 1193 1219 1231 1240 1310 1311 1328 1334 1353 1356 1358 1370 1381 1384 1394 1402 1402 1403 1407 1411 1416 1421 1425 1427 1438 1440 1446 1450 2768 2818 2822 2824 2890 2904 2909 2921 2930 2934 2942 2956 2964 2969 2987 2987 2989 2994 3000 3003 3003 3009 3011 3015 3016 3018 3019", "structure_Å": "Mo1 0.00 0.00 2.15; C2 -1.55 -3.68 3.32; H3 -2.43 -3.03 3.27; H4 -1.54 -4.34 2.42; H5 -1.64 -4.35 4.19; C6 -0.25 -2.87 3.39; C7 -0.23 -2.06 4.70; H8 -0.35 -2.73 5.57; H9 0.73 -1.53 4.81; H10 -1.05 -1.33 4.72; C11 0.96 -3.81 3.36; H12 1.90 -3.25 3.35; H13 0.94 -4.46 2.46; H14 0.95 -4.49 4.23; N15 -0.17 -1.93 2.25; C16 1.58 1.47 4.58; H17 0.89 2.29 4.38; H18 2.16 1.71 5.49; H19 1.00 0.56 4.79; C20 2.53 1.25 3.39; C21 3.25 2.58 3.11; H22 3.98 2.45 2.27; H23 2.53 3.37 2.85; H24 3.84 2.91 3.98; C25 3.54 0.14 3.71; H26 4.20 -0.04 2.84; H27 4.16 0.41 4.57; H28 3.02 -0.80 3.92; N29 1.75 0.84 2.22; Cl30 -1.23 2.24 2.30; Cl31 -3.29 -0.44 2.21; C32 -6.10 -1.64 3.66; H33 -5.38 -2.45 3.51; H34 -6.44 -1.68 4.71; H35 -6.96 -1.83 3.00; Si36 -5.35 0.05 3.37; C37 -4.29 0.58 4.83; H38 -3.69 1.47 4.58; H39 -4.95 0.83 5.68; H40 -3.60 -0.22 5.16; C41 -6.62 1.42 3.22; H42 -6.14 2.40 3.14; H43 -7.34 1.32 2.38; H44 -7.21 1.38 4.16; Mo(s) -0.26 -1.86 0.25; Mo(s) -1.14 0.79 -0.02; Mo(s) 1.65 0.80 0.22; Mo(s) -2.11 3.34 0.06; Mo(s) -2.97 -1.84 0.01; Mo(s) -3.97 0.75 0.04"}}, "notes": ["SiCl(CH3)3* is taken as it lands from the gas, with no full bond from its Si to the slab. A form with one may be much lower, and may be the one in which it lands on another face.", "Whatever has over nine atoms other than H is in a wider cell than the rest. Each energy is taken against its own cell's clean slab."], "run_times": ["a search for a fragment's poses with the learned potential PET-MAD (131 atoms): 2,173 s on 16 vCPUs (AMD EPYC).", "a search for a step's saddles with the learned potential PET-MAD, 2 runs (144 atoms): 4,752 to 5,271 s each on 16 vCPUs (AMD EPYC, Intel Xeon).", "rev-vdW-DF2 search for a saddle and its ends in our DFT code, with the learned potential PET-MAD choosing the steps, 3 runs (144 atoms): 6,220 to 18,837 s each on 16 vCPUs (Intel Xeon).", "rev-vdW-DF2 relaxation of a slab in our DFT code (100 atoms): 112 s on 16 vCPUs (AMD EPYC).", "rev-vdW-DF2 single point on a slab in our DFT code, with a search for lower electronic states, 2 runs (100 atoms): 46 to 698 s each on 16 vCPUs (AMD EPYC).", "r²SCAN+rVV10 single point on a slab in our DFT code, with a search for lower electronic states, 2 runs (100 to 144 atoms): 342 to 353 s each on 16 vCPUs (AMD EPYC).", "optB88-vdW single point on a slab in our DFT code, with a search for lower electronic states, 2 runs (100 to 144 atoms): 82 to 157 s each on 16 vCPUs (AMD EPYC).", "RPBE single point on a slab in our DFT code, with a search for lower electronic states, 2 runs (100 to 144 atoms): 78 to 170 s each on 16 vCPUs (AMD EPYC, Intel Xeon).", "searches for saddles and their ends with a learned potential, and not DFT (144 atoms): 28 s on one shared H100.", "rev-vdW-DF2 relaxation of a held top in our DFT code, with the learned potential PET-MAD choosing the steps (144 atoms): 257 s on 16 vCPUs (Intel Xeon).", "a run of our DFT code that needed more memory (144 atoms): 289 s on 16 vCPUs (AMD EPYC).", "rev-vdW-DF2 single point on a slab in our DFT code, with a search for lower electronic states (144 atoms): 552 s on 32 vCPUs (Intel Xeon).", "rev-vdW-DF2 force constants of an adsorbate by finite differences in our DFT code, 8 runs (144 atoms): 1,307 to 5,481 s each on 16 vCPUs (AMD EPYC, Intel Xeon)."]}